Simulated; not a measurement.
{"formula": "YSi3", "space_group": "Cmcm", "property": "relaxed structure and formation energy", "method": {"name": "r²SCAN", "program": "dft", "known_error": "On alloys and other crystals with few anions or none in our tests, it missed measured formation enthalpies by 0.05 eV per atom and volumes by 1.5% on average. Its competing phases and elements may have used any of our builds. Put on one zero, their energies agreed within 0.13 meV per atom in nine of ten, but about one magnetic run in fifty ended in another state."}, "notes": ["A learned potential took the relaxation's first steps, and DFT finished it. No distortion of lower symmetry was looked for, except any that an order of spins or orbitals brings, so the crystal may be unstable against one.", "The hull is built from a list of measured and predicted phases of these elements, in the same method. Most of those were relaxed by a learned potential and then loosely by DFT, which in a few left the potential's cell as it was.", "In our tests the cohesive energies of 22 transition metals missed by 0.4 eV per atom on average, and a compound carries its elements' errors in proportion.", "The states at the Fermi level are averaged over about 0.1 eV.", "A label such as Si1 counts that element's sites, in the structure's order.", "The formation energy is relative to hcp Y (ferromagnetic in r²SCAN, unlike the real metal; the moments lower that metal by about 40 meV per Y atom) and diamond Si."], "values": {"formation_energy_eV_per_atom": -0.341, "energy_above_hull_meV_per_atom": 142, "cohesive_energy_eV_per_atom": 4.87, "band_gap_eV": 0.0, "states_at_fermi_level_per_eV_per_atom": 0.3, "unenhanced_sommerfeld_coefficient_mJ_per_K2_per_mol_of_atoms": 0.72, "density_g_per_cm3": 3.78, "volume_Å3_per_atom": 19.04, "magnetic_order": "none", "dimensions_of_bonding": 3, "is_polar": false, "nearest_neighbours_Å": {"Si–Si": 2.35, "Y–Si": 2.91}, "neighbours": {"Y": "10 Si (4 at 2.91, 4 at 2.96 and 2 at 3.16 Å)", "Si1": "2 Si at 2.35 Å (107° apart) and 6 Y (4 at 2.91 and 2 at 3.16 Å)", "Si2": "5 Si (1 at 2.35 and 4 at 2.69 Å) and 2 Y at 2.96 Å", "Si3": "5 Si (1 at 2.35 and 4 at 2.69 Å) and 2 Y at 2.96 Å"}, "shortest_distances_of_other_pairs_Å": {"Y–Y": 3.77}, "lowest_mixture_of_other_formulas": [{"formula": "Y3Si5", "space_group": "P-62c", "share_of_atoms": 0.667, "formation_energy_eV_per_atom": -0.725, "structure_is_from": "our own calculations"}, {"formula": "Si", "share_of_atoms": 0.333}], "energy_above_that_mixture_meV_per_atom": 142}, "structure": {"cell": {"a": 3.842, "b": 21.018, "c": 3.772}, "sites": [["Y", "4c", 0, 0.0859, 0.25], ["Si", "4c", 0, 0.4668, 0.25], ["Si", "4c", 0, 0.6933, 0.25], ["Si", "4c", 0, 0.8053, 0.25]], "relaxed_in": "r²SCAN", "before_relaxation": {"source": "a calculated one from the Alexandria database", "space_group": "Cmcm", "cell": {"a": 3.853, "b": 20.957, "c": 3.767}, "sites": [["Y", "4c", 0, 0.0851, 0.25], ["Si", "4c", 0, 0.4659, 0.25], ["Si", "4c", 0, 0.6927, 0.25], ["Si", "4c", 0, 0.8061, 0.25]]}}, "notes_on_the_results": {"notes": ["Another structure of this formula, one from the Materials Project in space group I4/mmm, lies 20 meV per atom above the crystal.", "The relaxed crystal is itself among the listed phases, one built by analogy with a form of YGe₃.", "No lower state came from starting with parallel or opposed spins."]}, "run_times": {"relaxation_and_ground_state": ["The learned potential PET-MAD, first guess at the structure, which DFT may not use (8 atoms): 11 s on 4 vCPUs (Intel Xeon).", "r²SCAN single point, 8 runs (8 atoms): from 4 s (240 k-points, light settings) to 13 s (200 k-points, spin-polarised, light settings) on 4 vCPUs (AMD EPYC), summing to 69 s.", "r²SCAN single point, 4 runs (16 atoms, spin-polarised, light settings): from 6 s (100 k-points) to 10 s (120 k-points) on 16 vCPUs (AMD EPYC), summing to 32 s.", "r²SCAN relaxation (8 atoms, 240 k-points, 5 steps): 7 s on 16 vCPUs (AMD EPYC).", "r²SCAN single point with band energies (8 atoms, 280 k-points, bands at 280 k-points): 7 s on 16 vCPUs (AMD EPYC).", "Together these used 18 vCPU-minutes."]}}